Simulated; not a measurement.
{"formula": "BiPaSe4", "space_group": "P2/m", "property": "orbital make-up of the electronic states", "method": {"name": "r²SCAN+rVV10, with Löwdin's projections of the states", "program": "our DFT code", "known_error": "In our tests on 61 crystals, our DFT code and VASP agreed within 0.05 eV on a centre and 1 point on a share nine times in ten, but another choice of orbitals often changes a share by 10 to 60% of itself, and typically moves a centre by 0.1 eV, or by 0.3 for an early metal's d and 0.7 for a metal's p."}, "notes": ["Our DFT code projects the states on free atoms' orbitals, made orthogonal by Löwdin's method, and our own script averages over energy, so counts and shares are approximate.", "A shell's centre is the mean energy of the middle 80% of its filled states, over all its element's atoms, and its marks are the means around their 10% and 90% points. Its count includes its share of the bonds, so a formally empty shell has one too.", "Energies are from the valence-band top, and states are counted down to −12 eV, or −17 for Bi 6s, Bi 6p, Pa 6d and Se 4p. A shell may have gaps between its marks, so its centre is a mean and needn't be a level. Weight in a distant band can pull a mark far out, and the centre too.", "In reality the 5f states of Pa are much changed by spin–orbit coupling and by correlation, which are left out, so their figures are only a rough guide.", "The shares of the highest filled and the lowest empty state are means over any states that are degenerate with them. Those within 0.3 eV can differ, since a flatter band nearby can outweigh that state.", "The rest of the states lies in shells that aren't named, such as most elements' outer s, or in no orbital, as between the atoms. Most metals' empty p shells aren't projected on, so their neighbours' counts and shares take in part of that weight.", "The d shell of Pa is wide enough to take in part of the neighbours' states, so its weight in the filled states can be too high.", "These states are calculated without spin–orbit coupling, which would split Bi 6p and Se 4p.", "The remaining notes are on the crystal's structure and ground state.", "Few compounds of Pa have been made, so a missing competing phase is likelier than usual.", "Without spin–orbit coupling, the gap in r²SCAN+rVV10 of a compound of Pb, Bi or Po can be far wider than the real one, as it is in PbTe and Bi₂Te₃.", "With spin–orbit coupling a gap in r²SCAN+rVV10 is usually too narrow, so it needn't be nearer the real one than the gap without."], "values": {"filled_shells": {"Bi 6s": {"electrons_per_atom": 2.0, "centre_eV": -9.7, "lower_mark_eV": -12.9, "upper_mark_eV": -2.6}, "Bi 6p": {"electrons_per_atom": 2.2, "centre_eV": null, "lower_mark_eV": null, "upper_mark_eV": -1.7}, "Pa 6d": {"electrons_per_atom": 2.7, "centre_eV": null, "lower_mark_eV": null, "upper_mark_eV": -0.9}, "Pa 5f": {"electrons_per_atom": 1.6, "centre_eV": -0.95, "lower_mark_eV": -2.8, "upper_mark_eV": -0.3}, "Se 4p": {"electrons_per_atom": 4.3, "centre_eV": -1.71, "lower_mark_eV": -3.4, "upper_mark_eV": -0.5}}, "shares_within_0.3_eV_of_the_valence_band_top_percent": {"Se 4p": 69, "Pa 5f": 13, "Bi 6s": 10, "Pa 6d": 6, "the rest": 1}, "shares_within_0.3_eV_of_the_conduction_band_bottom_percent": {"Pa 5f": 94, "Se 4p": 2, "Bi 6p": 2, "Pa 6d": 2, "the rest": 1}, "shares_of_the_highest_filled_state_percent": {"Se 4p": 61, "Pa 5f": 27, "Bi 6s": 11, "the rest": 1}, "shares_of_the_lowest_empty_state_percent": {"Pa 5f": 89, "Bi 6p": 9, "Se 4p": 1, "the rest": 2}}, "structure": {"cell": {"a": 6.153, "b": 4.171, "c": 7.151, "beta": 89.79}, "sites": [["Bi", "1a", 0, 0, 0], ["Pa", "1f", 0, 0.5, 0.5], ["Se", "2m", 0.2503, 0, 0.6502], ["Se", "2n", 0.2558, 0.5, 0.1852]], "relaxed_in": "r²SCAN+rVV10", "starting_structure": "a calculated one from the Alexandria database"}, "ground_state": {"method": "r²SCAN+rVV10", "program": "our DFT code", "energy_above_hull_meV_per_atom": 9, "magnetic_order": "none"}, "notes_on_the_results": {"notes": ["Part of Bi 6p lies far down, among the s bands, which pull its lower mark down to −9.9 eV, and can pull its centre too, which comes out at −3.51 eV, so neither is given as a value.", "Part of Pa 6d lies far down, among the s bands, which pull its lower mark down to −12.1 eV, and can pull its centre too, which comes out at −3.71 eV, so neither is given as a value."]}, "run_times": {"this_property": ["Our DFT code, r²SCAN+rVV10 single point with density of states (6 atoms, 96 k-points, 936-point k-mesh for the density of states): 30 s on 16 vCPUs (Intel Xeon)."]}}